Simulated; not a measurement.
{"formula": "FeZrTe", "space_group": "F-43m", "property": "band gap under pressure", "method": {"name": "r²SCAN, from cells of slightly less and more volume with the shape and atoms relaxed, at 0 K", "program": "dft", "known_error": "In our tests of r²SCAN on nine mostly stiff crystals without moments, the gap's dE/d ln V was on average 1.0 eV from the measured one and its dE/dP 7 meV per GPa, though a soft crystal's error per GPa can be many times that."}, "notes": ["The slopes leave out spin–orbit coupling, which can change them.", "The remaining notes are on the crystal's structure and ground state.", "The gap in r²SCAN is typically 20 to 30% too narrow, by our tests.", "r²SCAN puts the magnetic metals Cr, Fe and Co too low in energy beside many of their compounds, so this crystal's energy above the hull may be too high."], "structure": {"cell": {"a": 6.056}, "sites": [["Fe", "4a", 0, 0, 0], ["Zr", "4c", 0.25, 0.25, 0.25], ["Te", "4d", 0.75, 0.75, 0.75]], "relaxed_in": "r²SCAN", "starting_structure": "a calculated one from the Alexandria database"}, "values": {"gap_slope_with_pressure_meV_per_GPa": 9.7, "gap_slope_with_log_volume_eV": -1.43, "least_direct_gap_slope_with_log_volume_eV": -2.9, "hydrostatic_bulk_modulus_GPa": 147}, "ground_state": {"method": "r²SCAN", "program": "dft", "energy_above_hull_meV_per_atom": 250, "band_gap_eV": 1.35, "band_gap_with_spin_orbit_eV": 1.35, "magnetic_order": "none"}, "notes_on_the_results": {"notes": ["With 2% less and more volume (steps of 0.02 in ln V), and the shape and atoms relaxed, the pressure changes by +3.08 and −2.81 GPa, which is a bulk modulus of 147 GPa.", "The r²SCAN gap changes by +28 meV when squeezed and by −29 meV when stretched, so dE/d ln V is −1.43 eV and dE/dP is 9.7 meV per GPa.", "The least direct gap changes by +59 meV when squeezed and by −57 meV when stretched, so its dE/d ln V is −2.90 eV and its dE/dP is 19.6 meV per GPa."]}, "run_times": {"this_property": ["r²SCAN relaxation in a fixed cell, 3 runs (3 atoms, 9×9×9 k-mesh, 1 step): 7 s each on 4 vCPUs (AMD EPYC), summing to 21 s.", "r²SCAN single point with band energies, 3 runs (3 atoms, 6×6×6 k-mesh, bands at 35 k-points): 7 s each on 4 vCPUs (AMD EPYC), summing to 21 s.", "Together these used 2.8 vCPU-minutes."]}}